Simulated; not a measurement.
{"formula": "MgCoP4O12", "space_group": "C2/c", "property": "dielectric response", "method": {"name": "r²SCAN+U (U = 2.3 eV on Co) finite displacements for the vibrations and the Born charges, by forces and Berry phases, and HSE06 perturbation theory for the electronic permittivity, at 0 K, in its magnetic order", "program": "dft", "known_error": "In our tests of this method on magnetic insulators in which HSE06 gave a value, most of them with a U, the electronic permittivity was typically 5% from the measured one (12 crystals, whose mean errors reached 10%), and the static one typically 7% (15, many measured at room temperature, whose mean errors reached 21%)."}, "notes": ["Perturbation theory here doesn't take r²SCAN with spin, so the electronic permittivity is HSE06's, on the same structure.", "The indices and the reflectance, at normal incidence, hold well below the gap and above the vibrations, and the polarisability is by Clausius and Mossotti's relation. A single permittivity is a mean over directions, and the single index and the reflectance follow from the mean electronic permittivity. The principal indices are listed lowest first, and the birefringence is their spread.", "Tensors have x along a and y in the plane of a and b, and a Born tensor is that of the atom at its site's listed position, with a row for each direction of the field. An element's sites are numbered in the structure's order.", "The listed frequencies are harmonic, at Γ and transverse, with each degenerate set given once. Stability away from Γ wasn't calculated.", "The remaining notes are on the crystal's structure and ground state.", "In our tests on oxides, the gap in r²SCAN with a U missed measured ones by 0.5 eV on average, and was about as often too wide as too narrow.", "r²SCAN+U can choose the wrong magnetic order, or give one to a crystal that really has none."], "values": {"static_permittivity": 5.5, "electronic_permittivity": 2.55, "ionic_permittivity": 2.95, "refractive_index": 1.6, "principal_refractive_indices": [1.586, 1.601, 1.604], "birefringence": 0.018, "reflectance_below_the_gap": 0.053, "electronic_polarisability_Å3_per_formula_unit": 17.3, "static_permittivity_tensor": [[5.53, 0, 0.56], [0, 5.67, 0], [0.56, 0, 5.3]], "electronic_permittivity_tensor": [[2.52, 0, 0.01], [0, 2.57, 0], [0.01, 0, 2.56]], "born_charges_e": [{"site": "Mg", "mean": 2.4, "tensor": [[2.38, 0, -0.11], [0, 2.42, 0], [0.04, 0, 2.4]]}, {"site": "Co", "mean": 2.34, "tensor": [[2.32, 0.07, -0.25], [-0.02, 2.27, 0.1], [-0.33, 0.42, 2.44]]}, {"site": "P1", "mean": 3.54, "tensor": [[3.46, 0.21, 0.11], [-0.32, 3.79, 0.16], [0.36, -0.21, 3.37]]}, {"site": "P2", "mean": 3.59, "tensor": [[3.36, -0.57, 0.43], [-0.01, 3.69, 0.27], [0.25, 0.29, 3.72]]}, {"site": "O1", "mean": -1.46, "tensor": [[-1.21, -0.38, 0.27], [-0.3, -1.81, 0.47], [0.16, 0.47, -1.35]]}, {"site": "O2", "mean": -1.56, "tensor": [[-2.02, -0.05, 0.28], [-0.33, -1.24, 0.32], [0.24, 0.15, -1.44]]}, {"site": "O3", "mean": -1.69, "tensor": [[-1.5, 0.69, -0.53], [0.77, -2.03, 0.84], [-0.57, 0.82, -1.53]]}, {"site": "O4", "mean": -1.67, "tensor": [[-1.41, 0.64, -0.61], [0.49, -1.82, 0.81], [-0.58, 0.86, -1.79]]}, {"site": "O5", "mean": -1.61, "tensor": [[-1.99, -0.6, 0.09], [-0.48, -1.51, 0.37], [-0.03, 0.26, -1.33]]}, {"site": "O6", "mean": -1.52, "tensor": [[-1.05, 0.17, 0.15], [0.21, -1.42, -0.7], [0.3, -0.73, -2.08]]}], "infrared_active_frequencies_cm-1": [99, 100, 132, 145, 149, 161, 185, 189, 201, 206, 216, 219, 228, 246, 252, 285, 291, 294, 300, 318, 333, 333, 345, 348, 376, 383, 405, 413, 457, 466, 496, 500, 516, 532, 548, 565, 576, 587, 703, 705, 734, 735, 1000, 1012, 1020, 1033, 1091, 1105, 1115, 1115, 1273, 1276, 1301, 1338], "permittivity_that_each_adds": [0.04, 0.03, 0.0, 0.04, 0.02, 0.06, 0.01, 0.02, 0.0, 0.01, 0.03, 0.2, 0.0, 0.02, 0.04, 0.25, 0.0, 0.23, 0.15, 0.19, 0.1, 0.08, 0.04, 0.01, 0.06, 0.1, 0.02, 0.02, 0.02, 0.0, 0.21, 0.17, 0.04, 0.0, 0.06, 0.01, 0.02, 0.0, 0.03, 0.0, 0.03, 0.01, 0.19, 0.03, 0.01, 0.12, 0.06, 0.0, 0.0, 0.0, 0.01, 0.05, 0.05, 0.03], "other_optical_frequencies_cm-1": [81, 93, 100, 108, 139, 169, 170, 191, 200, 209, 215, 235, 242, 251, 291, 304, 309, 323, 330, 346, 359, 384, 392, 414, 415, 437, 448, 451, 452, 502, 541, 567, 572, 590, 600, 659, 676, 786, 812, 914, 914, 1040, 1048, 1066, 1077, 1139, 1158, 1264, 1296, 1326, 1333], "highest_polar_longitudinal_frequency_cm-1": 1376}, "structure": {"cell": {"a": 11.768, "b": 8.267, "c": 10.023, "beta": 119.01}, "sites": [["Mg", "4e", 0, 0.552, 0.25], ["Co", "4c", 0.25, 0.25, 0], ["P", "8f", 0.0093, 0.2389, 0.4778], ["P", "8f", 0.1972, 0.0097, 0.6958], ["O", "8f", 0.0292, 0.3803, 0.4033], ["O", "8f", 0.0465, 0.2608, 0.9158], ["O", "8f", 0.0766, 0.108, 0.1495], ["O", "8f", 0.1447, 0.146, 0.5664], ["O", "8f", 0.1995, 0.421, 0.8225], ["O", "8f", 0.2326, 0.0777, 0.8466]], "relaxed_in": "r²SCAN+U (U = 2.3 eV on Co)", "starting_structure": "a calculated one from the Materials Project"}, "ground_state": {"method": "r²SCAN+U", "program": "dft", "energy_above_hull_meV_per_atom": 0, "magnetic_order": "antiferromagnetic"}, "notes_on_the_results": {"notes": ["Of the 2.95 that the ions add to the mean permittivity, 0.25 comes from the vibration at 285 cm⁻¹ (kinetic energy 58% O, 19% Mg and 17% Co). The lowest vibration that adds 0.1 or more is at 219 cm⁻¹ (51% Co and 45% O), and adds 0.20. The polar vibrations' mean frequency, weighted by what each adds and taken over inverse squares, is 323 cm⁻¹. That leaves out those under 145 cm⁻¹, which together add only 0.07.", "The lowest optical vibration's kinetic energy is 89% O and 10% P, and the highest one's 61% O and 39% P.", "The structure's symmetry forbids piezoelectricity.", "For comparison, the crystal was relaxed again and calculated wholly in PBEsol, with a U of 3.32 eV on Co. Its volume there is 0.6% larger. Its gap on the k-mesh is then 3.18 eV. That gives a mean electronic permittivity of 2.78 and a static one of 5.94, with the lowest vibration at 77 cm⁻¹. That relaxation, and any run in PBEsol with phonons or Berry phases, count in this record's times, but not in its values."]}, "run_times": {"this_property": ["r²SCAN+U finite-difference Γ-point phonons with their ground state (36 atoms, 30 k-points, spin-polarised): 35 min on 16 vCPUs (Intel Xeon).", "r²SCAN+U single point with Berry-phase polarisation, 55 runs (36 atoms, 4×4×4 k-mesh, spin-polarised): 29 s to 4.0 min each on 16 vCPUs, summing to 66 min.", "HSE06 single point (36 atoms, 9 k-points, spin-polarised): 9.4 min on 16 vCPUs (Intel Xeon).", "HSE06 DFPT permittivity and Born charges with their ground state (36 atoms, 9 k-points, further k-points of its own for the field's response, spin-polarised): 4.3 min on 32 vCPUs (AMD EPYC).", "PBEsol+U single point, 3 runs (36 atoms, spin-polarised): from 12 s (30 k-points) to 39 s (100 k-points) on 16 vCPUs (AMD EPYC), summing to 67 s.", "PBEsol+U search for the lowest filling of the orbitals (36 atoms, 9 k-points, spin-polarised, light settings): 87 s on 4 vCPUs (AMD EPYC).", "PBEsol+U relaxation (36 atoms, 30 k-points, spin-polarised, 6 steps): 32 s on 16 vCPUs (AMD EPYC).", "PBEsol+U single point with band energies, 2 runs (36 atoms, 100 k-points, spin-polarised): 48 s (bands at 71 k-points) and 54 s (bands at 48 k-points) on 16 vCPUs (AMD EPYC).", "PBEsol+U DFPT Γ-point phonons, permittivity and Born charges with their ground state (36 atoms, 30 k-points, spin-polarised): 1.7 h on 16 vCPUs (Intel Xeon).", "Together these used 60 vCPU-hours."]}}